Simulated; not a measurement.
{"formula": "Y2WO6", "space_group": "P2/c", "property": "a calculation that gave no result", "of": {"calculation": "a search for hops corrected by DFT", "settings": {"ion": "Y", "by": "vacancy", "directions": 3}}, "method": {"name": "a search for hops corrected by DFT, for the crystal as relaxed in r²SCAN", "program": "UPET 0.3.1, and the DFT code"}, "notes": ["The remaining notes are on the crystal's structure and ground state.", "In a wide-gap oxide of Ti, V, Nb, Ta, Mo or W, the gap in r²SCAN is typically 0 to 15% below the measured edge of absorption, by our tests."], "structure": {"cell": {"a": 7.621, "b": 5.339, "c": 11.363, "beta": 104.45}, "sites": [["Y", "2e", 0, 0.182, 0.25], ["Y", "2f", 0.5, 0.2374, 0.25], ["Y", "4g", 0.2985, 0.3113, 0.9222], ["W", "4g", 0.221, 0.2469, 0.613], ["O", "4g", 0.0094, 0.1418, 0.8883], ["O", "4g", 0.1346, 0.3482, 0.4525], ["O", "4g", 0.2103, 0.4872, 0.2281], ["O", "4g", 0.2849, 0.037, 0.7712], ["O", "4g", 0.3516, 0.0208, 0.0702], ["O", "4g", 0.437, 0.4627, 0.6036]], "relaxed_in": "r²SCAN", "starting_structure": "a calculated one from the Materials Project"}, "ground_state": {"method": "r²SCAN", "program": "dft", "energy_above_hull_meV_per_atom": 0, "magnetic_order": "none"}, "notes_on_the_results": {"notes": ["No barrier is given for Y by vacancies in all three directions, since DFT didn't settle the saddle in 10 steps from the learned potential's structure. The search ran in the learned potential PET-MAD, in a supercell of 72 atoms that repeats every 9.3 Å, with the crystal's lattice held. The vacancy is made by removing Y³⁺, against a uniform background charge. A real vacancy may take a lower charge than that. As the potential relaxes it, without DFT, the vacancy is lowest at Y3. It is 0.07 eV higher at Y1 and 0.64 eV higher at Y2. In r²SCAN, with the potential's correction for the cell's size, Y1 is the lowest, and Y3 is 0.01 eV higher. Energies are counted from the vacancy's lowest form, and the potential's values, with the same correction for the cell's size, are in brackets. Those values and all of the potential's other figures below come from structures that the potential relaxed and DFT didn't. The potential's figures are counted from its own lowest form, which it puts 0.07 eV below the one that is lowest in r²SCAN. The vacancy's hops calculated in r²SCAN are one from Y1 to Y3, of 3.70 Å, with its saddle at 2.66 eV (2.46); one from Y3 to Y2, of 3.67 Å, at 3.00 eV (2.92); one from Y1 to Y3, of 4.87 Å along ⟨2 1 −2⟩, at 3.32 eV (2.97). DFT's steps broke off before they had settled the saddle at 3.32 eV, so that energy is only the last step's, and is no result. The potential's own energies, on structures that it relaxed and DFT didn't, give 2.97 eV. Taken as they stand, DFT's give a path in all three directions at 3.32 eV, which includes −0.06 eV for the cell's size, from structures that the potential relaxed and DFT didn't. That figure comes from a run that broke down, so it is no result. The path also needs 1 other kind of hop, with a lower saddle, which only the potential calculated. In the supercell the potential has 2.43 eV for the saddle that limits its own easiest path, and on the same structures, with no atom moved, a second potential, PET-OMat, has 2.43 eV."]}, "run_times": {"this_calculation": ["The learned potential PET-MAD, relaxations and nudged elastic bands for a vacancy's hops, then single points of the smaller cell in PET-OMat (71 atoms, at least 8 paths, minima and saddles relaxed again with 287 atoms): 10 min on 16 vCPUs (AMD EPYC).", "The learned potential PET-MAD, finite-difference Hessian to precondition DFT's steps, 5 runs (71 atoms): 52 to 83 s each on 4 vCPUs (AMD EPYC), summing to 5.5 min.", "r²SCAN single point, 22 runs (71 atoms, 1 k-point, charged cell): 14 to 25 s each on 4 vCPUs (AMD EPYC), summing to 6.6 min.", "Together these used 3.5 vCPU-hours."]}}